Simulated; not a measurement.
{"material": "RuB₂ on AlGaSb₂(110)", "family": "metallic compounds on III–V and II–VI semiconductors", "design": {"semiconductor": "AlGaSb2", "face": "(110)", "contact": "RuB2"}, "name": "RuB₂ on AlGaSb₂(110)", "semiconductor": "AlGaSb2", "semiconductor_face": "(110)", "contact": "RuB2", "contact_structure": "relaxed from COD 1510818", "contact_space_group": "Pmmn", "spin": "none, so any magnetic order is left out", "terminating_element": null, "segregated_element": null, "method": "Periodic cells of alternating semiconductor and contact, each with two interfaces and its own orientation of the contact, which takes the strain. The learned potential PET-MAD chose each cell's endings and arrangement. Our DFT code then relaxed all but the semiconductor's middle in r²SCAN (PAW, 480 eV). A barrier joins r²SCAN's Fermi level to the bulk's HSE06 band edges through the electrostatic potential in that middle, with spin–orbit coupling in the valence edge. It and the interface energy are means of the cell's two interfaces. The interface energy is against the bulk semiconductor and the strained contact, whose strain energy is the learned potential's, at the chemical potentials given, which are in the middle of any range that is left free, and against the pure element for any added atoms. That with no reservoir has each cell at the potentials that favour it least, of those that the two crystals allow with the difference between the two mixed elements held as given. A relaxation has settled once its forces are under 0.12 eV/Å and the next step promises under 0.03 eV, or once they are under 0.35 eV/Å and two steps have gained under 0.03 eV.", "check_against_measurements": {"summary": "This method failed its comparison with measurements on such contacts. Against 47 published barriers of cleanly laid contacts on III–V crystals, nearly all pure metals and two on an antimony-covered face, it was 0.30 eV off (root mean square), and 0.19 eV too low on average. The difference between two contacts on one crystal was 0.22 eV off, which is worse than the 0.17 eV of predicting none, though the difference between two semiconductors under one metal did beat that. These compounds, the ordered alloys and interface energies are unchecked. So these values are this method's, and aren't known to be a real contact's.", "properties": {}}, "notes": ["every interface is clean and at 0 K; the search lets the outer 3 to 4 Å of each crystal mix, which for a reactive metal can take up most or all of the contact, as that may be only 11 Å thick", "the search is short and can miss the lowest arrangement, and the barriers have no image lowering or band bending", "the k-mesh is shifted to leave out the zone's centre, so states at a band's very edge aren't sampled; a negative barrier means that the Fermi level lies in the band, and its size is rough", "VASP supplied the band edges' small steps from the k-mesh to the true extrema, and the spin–orbit shift", "the two mixed elements' chemical potentials differ as the energies of formation of AlSb and GaSb do, or as nearly as the contact allows", "AlGaSb₂ is an ordered crystal, which stands for the alloy with equal parts", "a parent compound's calculated gap is 0.2 to 0.4 eV too narrow, so this crystal's is probably narrower than the real alloy's"], "electron_barrier_eV": 0.52, "hole_barrier_eV": 0.33, "hse06_band_gap_eV": 0.85, "interface_energy_J_per_m2": 1.03, "interface_energy_with_no_reservoir_J_per_m2": 1.41, "values_are": "means over the cells", "cells_without_a_result": 0, "barrier_standard_error_eV": 0.08, "barrier_standard_error_is": "from the 0.14 eV by which such a contact's cells usually scatter", "chemical_potentials_against_the_elements_eV": {"Al": -0.3, "Ga": -0.23, "Sb": -0.23, "Ru": -0.47, "B": -0.23}, "cells": [{"contact_face": "(011)", "contact_strains_percent": [1.3, -0.0], "area_angstrom2": 53.6, "formula": "Al15B50Ga12Ru30Sb26", "electron_barrier_eV": 0.58, "hole_barrier_eV": 0.27, "interface_energy_J_per_m2": 1.03, "k_mesh": [4, 4, 1], "largest_force_eV_per_angstrom": 0.075, "relaxation_settled": true, "thickest_mixed_layer_angstrom": 0.0, "contact_atoms": 80, "contact_atoms_over_3.6_angstrom_from_the_semiconductors": 48, "structure_from_the_learned_potential": {"lattice_angstrom": [[0.0, 6.152, 0.0], [-8.716, 0.0, 0.0], [-3.161, 0.956, 42.16]], "species": ["B", "B", "B", "B", "B", "B", "B", "B", "B", "B", "B", "B", "Ru", "Ru", "Ru", "Ru", "Ru", "Ru", "B", "Al", "Al", "Sb", "Sb", "Sb", "Sb", "Ga", "Ga", "Al", "Al", "Sb", "Sb", "Sb", "Sb", "Ga", "Ga", "Sb", "Al", "Sb", "Al", "Ga", "Sb", "Ga", "Sb", "Sb", "Al", "Sb", "Al", "Ga", "Sb", "Ga", "Sb", "Sb", "Al", "Sb", "Al", "Ga", "Sb", "Ga", "Sb", "Sb", "Sb", "Al", "Al", "Ga", "Ga", "Sb", "Sb", "Sb", "Sb", "Al", "Al", "Al", "B", "Ru", "Ru", "Ru", "Ru", "Ru", "Ru", "B", "B", "B", "B", "B", "B", "B", "B", "B", "B", "B", "B", "Ru", "Ru", "Ru", "Ru", "Ru", "Ru", "B", "B", "B", "B", "B", "B", "B", "B", "B", "B", "B", "B", "Ru", "Ru", "Ru", "Ru", "Ru", "Ru", "B", "B", "B", "B", "B", "B", "B", "B", "B", "B", "B", "B", "Ru", "Ru", "Ru", "Ru", "Ru", "Ru"], "cartesian_positions_angstrom": [[-4.358, 4.796, -18.574], [-7.266, 4.814, -18.541], [-1.451, 4.816, -18.542], [-2.882, 1.147, -17.897], [-5.834, 1.147, -17.896], [-0.001, 1.151, -17.876], [-4.356, 6.171, -17.421], [-7.249, 0.057, -17.357], [-1.463, 0.058, -17.356], [-0.003, 2.527, -16.631], [-5.866, 2.555, -16.567], [-2.848, 2.555, -16.566], [-4.357, 4.047, -16.525], [-7.284, 4.134, -16.482], [-1.433, 4.134, -16.482], [0.003, 0.461, -15.896], [-2.974, 0.489, -15.89], [-5.738, 0.486, -15.89], [-4.358, 2.057, -15.735], [-7.252, 2.177, -14.753], [-1.464, 2.175, -14.748], [-0.002, 4.609, -14.183], [-4.344, 5.074, -14.175], [-6.569, 1.615, -12.102], [-2.146, 1.617, -12.095], [-0.001, 0.032, -11.858], [-4.359, 0.13, -11.801], [-2.166, 3.088, -9.851], [-6.554, 3.087, -9.856], [-4.359, 4.609, -9.762], [-0.001, 4.614, -9.744], [-2.186, 1.556, -7.654], [-6.531, 1.558, -7.656], [-4.36, 6.165, -7.604], [-0.001, 0.034, -7.596], [-4.358, 4.62, -5.448], [-6.537, 3.076, -5.448], [0.0, 4.62, -5.448], [-2.179, 3.076, -5.448], [-4.358, 0.0, -3.269], [-6.537, 1.532, -3.269], [0.0, 0.0, -3.269], [-2.179, 1.532, -3.269], [-4.358, 4.62, -1.09], [-6.537, 3.076, -1.09], [0.0, 4.62, -1.09], [-2.179, 3.076, -1.09], [-4.358, 0.0, 1.09], [-6.537, 1.532, 1.09], [0.0, 0.0, 1.09], [-2.179, 1.532, 1.09], [-4.358, 4.62, 3.269], [-6.537, 3.076, 3.269], [0.0, 4.62, 3.269], [-2.179, 3.076, 3.269], [-4.358, 0.0, 5.448], [-6.537, 1.532, 5.448], [0.0, 0.0, 5.448], [-2.179, 1.532, 5.448], [-4.368, 4.553, 7.554], [-0.01, 4.597, 7.619], [-2.196, 3.076, 7.627], [-6.542, 3.063, 7.654], [-0.008, 0.188, 9.608], [-4.182, 5.96, 9.75], [-6.383, 1.456, 9.793], [-2.234, 1.618, 9.85], [-6.016, 4.873, 11.834], [-0.364, 5.001, 11.902], [-3.211, 4.958, 12.042], [-6.11, 1.732, 12.539], [-3.09, 1.722, 12.543], [-0.27, 1.874, 13.545], [-4.618, 3.462, 13.639], [-7.588, 3.455, 13.676], [-1.667, 3.465, 13.695], [-0.262, 6.056, 14.305], [-6.07, 5.985, 14.301], [-3.167, 6.0, 14.326], [-4.619, 1.383, 14.366], [-7.474, 1.392, 14.385], [-1.768, 1.404, 14.411], [-3.176, 3.914, 15.17], [-6.07, 3.905, 15.164], [-0.262, 3.934, 15.233], [-4.615, 2.789, 15.646], [-7.508, 2.806, 15.694], [-1.74, 2.812, 15.707], [-6.069, 5.286, 16.348], [-3.172, 5.282, 16.359], [-0.261, 5.304, 16.379], [-7.507, 0.757, 16.647], [-1.721, 0.759, 16.656], [-4.621, 0.752, 16.637], [-6.069, 3.301, 17.248], [-0.263, 3.306, 17.268], [-3.177, 3.3, 17.256], [-7.517, 4.924, 17.523], [-1.72, 4.924, 17.525], [-4.62, 4.92, 17.513], [-6.064, 1.248, 18.21], [-0.258, 1.246, 18.211], [-3.17, 1.246, 18.212], [-7.519, 0.17, 18.714], [-1.712, 0.17, 18.718], [-4.617, 0.166, 18.708], [-6.067, 2.632, 19.41], [-0.258, 2.631, 19.418], [-3.165, 2.63, 19.412], [-7.52, 4.249, 19.68], [-1.711, 4.247, 19.68], [-4.615, 4.249, 19.678], [-6.069, 0.657, 20.284], [-0.258, 0.656, 20.286], [-3.166, 0.656, 20.285], [-7.519, 2.276, 20.55], [-1.712, 2.274, 20.555], [-4.615, 2.275, 20.554], [-6.064, 4.735, 21.249], [-0.26, 4.735, 21.25], [-3.163, 4.74, 21.252], [-7.519, 3.66, 21.756], [-1.715, 3.66, 21.754], [-4.608, 3.66, 21.752], [-6.063, 6.133, 22.441], [-0.262, 6.132, 22.443], [-3.163, 6.136, 22.45], [-7.52, 1.599, 22.702], [-1.712, 1.598, 22.705], [-4.613, 1.6, 22.705], [-6.055, 4.147, 23.318], [-0.269, 4.147, 23.319], [-3.163, 4.157, 23.327]]}, "structure_relaxed_in_r2scan": {"lattice_angstrom": [[0.0, 6.152, 0.0], [-8.716, 0.0, 0.0], [-3.174, 0.929, 42.147]], "species": ["B", "B", "B", "B", "B", "B", "B", "B", "B", "B", "B", "B", "Ru", "Ru", "Ru", "Ru", "Ru", "Ru", "B", "Al", "Al", "Sb", "Sb", "Sb", "Sb", "Ga", "Ga", "Al", "Al", "Sb", "Sb", "Sb", "Sb", "Ga", "Ga", "Sb", "Al", "Sb", "Al", "Ga", "Sb", "Ga", "Sb", "Sb", "Al", "Sb", "Al", "Ga", "Sb", "Ga", "Sb", "Sb", "Al", "Sb", "Al", "Ga", "Sb", "Ga", "Sb", "Sb", "Sb", "Al", "Al", "Ga", "Ga", "Sb", "Sb", "Sb", "Sb", "Al", "Al", "Al", "B", "Ru", "Ru", "Ru", "Ru", "Ru", "Ru", "B", "B", "B", "B", "B", "B", "B", "B", "B", "B", "B", "B", "Ru", "Ru", "Ru", "Ru", "Ru", "Ru", "B", "B", "B", "B", "B", "B", "B", "B", "B", "B", "B", "B", "Ru", "Ru", "Ru", "Ru", "Ru", "Ru", "B", "B", "B", "B", "B", "B", "B", "B", "B", "B", "B", "B", "Ru", "Ru", "Ru", "Ru", "Ru", "Ru"], "cartesian_positions_angstrom": [[-4.357, 4.826, -18.589], [-7.266, 4.842, -18.541], [-1.447, 4.843, -18.541], [-2.875, 1.166, -17.89], [-5.839, 1.166, -17.892], [0.001, 1.175, -17.855], [-4.357, 6.184, -17.428], [-7.24, 0.08, -17.36], [-1.474, 0.08, -17.358], [0.002, 2.551, -16.626], [-5.873, 2.562, -16.56], [-2.841, 2.561, -16.559], [-4.358, 4.042, -16.604], [-7.285, 4.152, -16.509], [-1.429, 4.152, -16.509], [0.002, 0.408, -15.88], [-2.986, 0.477, -15.89], [-5.728, 0.478, -15.89], [-4.357, 2.069, -15.776], [-7.242, 2.165, -14.777], [-1.471, 2.166, -14.777], [0.002, 4.588, -14.179], [-4.36, 5.102, -14.175], [-6.563, 1.592, -12.114], [-2.156, 1.591, -12.116], [-0.001, 0.055, -11.828], [-4.36, 0.116, -11.782], [-2.166, 3.063, -9.859], [-6.554, 3.064, -9.858], [-4.359, 4.599, -9.754], [-0.002, 4.604, -9.742], [-2.186, 1.541, -7.647], [-6.532, 1.541, -7.647], [-4.359, 6.156, -7.602], [-0.001, 0.025, -7.6], [-4.358, 4.62, -5.448], [-6.537, 3.076, -5.448], [0.0, 4.62, -5.448], [-2.179, 3.076, -5.448], [-4.358, 0.0, -3.269], [-6.537, 1.532, -3.269], [0.0, 0.0, -3.269], [-2.179, 1.532, -3.269], [-4.358, 4.62, -1.09], [-6.537, 3.076, -1.09], [0.0, 4.62, -1.09], [-2.179, 3.076, -1.09], [-4.358, 0.0, 1.09], [-6.537, 1.532, 1.09], [0.0, 0.0, 1.09], [-2.179, 1.532, 1.09], [-4.358, 4.62, 3.269], [-6.537, 3.076, 3.269], [0.0, 4.62, 3.269], [-2.179, 3.076, 3.269], [-4.358, 0.0, 5.448], [-6.537, 1.532, 5.448], [0.0, 0.0, 5.448], [-2.179, 1.532, 5.448], [-4.344, 4.582, 7.562], [0.017, 4.624, 7.624], [-2.168, 3.102, 7.619], [-6.515, 3.071, 7.669], [0.013, 0.208, 9.635], [-4.122, 6.007, 9.751], [-6.347, 1.477, 9.842], [-2.2, 1.687, 9.883], [-6.016, 4.728, 11.734], [-0.372, 4.95, 11.921], [-3.236, 4.974, 12.044], [-6.122, 1.73, 12.556], [-3.1, 1.756, 12.562], [-0.282, 1.872, 13.549], [-4.635, 3.509, 13.635], [-7.605, 3.482, 13.678], [-1.695, 3.509, 13.7], [-0.283, 6.051, 14.359], [-6.063, 5.961, 14.271], [-3.187, 5.995, 14.339], [-4.622, 1.394, 14.343], [-7.489, 1.383, 14.342], [-1.779, 1.408, 14.373], [-3.192, 3.914, 15.184], [-6.089, 3.901, 15.166], [-0.277, 3.946, 15.235], [-4.626, 2.774, 15.644], [-7.521, 2.794, 15.686], [-1.754, 2.808, 15.7], [-6.078, 5.283, 16.337], [-3.181, 5.283, 16.367], [-0.273, 5.3, 16.387], [-7.519, 0.759, 16.628], [-1.737, 0.767, 16.645], [-4.631, 0.754, 16.626], [-6.081, 3.293, 17.249], [-0.27, 3.305, 17.276], [-3.191, 3.294, 17.266], [-7.524, 4.915, 17.504], [-1.733, 4.916, 17.513], [-4.635, 4.913, 17.496], [-6.075, 1.248, 18.194], [-0.267, 1.247, 18.192], [-3.186, 1.245, 18.199], [-7.528, 0.167, 18.698], [-1.724, 0.17, 18.707], [-4.63, 0.16, 18.696], [-6.076, 2.632, 19.405], [-0.267, 2.629, 19.414], [-3.178, 2.632, 19.408], [-7.528, 4.251, 19.668], [-1.722, 4.25, 19.669], [-4.625, 4.255, 19.671], [-6.08, 0.647, 20.273], [-0.265, 0.648, 20.275], [-3.176, 0.648, 20.271], [-7.528, 2.273, 20.537], [-1.724, 2.268, 20.54], [-4.625, 2.27, 20.54], [-6.073, 4.731, 21.246], [-0.271, 4.73, 21.242], [-3.174, 4.74, 21.251], [-7.529, 3.657, 21.756], [-1.734, 3.653, 21.746], [-4.613, 3.652, 21.746], [-6.068, 6.136, 22.441], [-0.276, 6.135, 22.44], [-3.173, 6.141, 22.448], [-7.529, 1.598, 22.67], [-1.729, 1.598, 22.683], [-4.618, 1.599, 22.685], [-6.045, 4.134, 23.312], [-0.298, 4.133, 23.309], [-3.174, 4.156, 23.322]]}}, {"contact_face": "(010)", "contact_strains_percent": [1.7, 1.1], "area_angstrom2": 107.2, "formula": "Al31B90Ga25Ru54Sb52", "electron_barrier_eV": 0.47, "hole_barrier_eV": 0.38, "interface_energy_J_per_m2": 1.03, "k_mesh": [4, 2, 1], "largest_force_eV_per_angstrom": 0.112, "relaxation_settled": true, "thickest_mixed_layer_angstrom": 0.0, "contact_atoms": 144, "contact_atoms_over_3.6_angstrom_from_the_semiconductors": 79, "structure_from_the_learned_potential": {"lattice_angstrom": [[8.716, 0.0, 0.0], [0.0, 12.304, 0.0], [0.869, 0.415, 40.97]], "species": ["B", "B", "B", "B", "B", "B", "B", "B", "B", "Ru", "Ru", "Ru", "Ru", "Ru", "Ru", "Ru", "Ru", "Ru", "B", "B", "B", "B", "B", "B", "B", "B", "B", "B", "B", "B", "B", "B", "B", "B", "B", "B", "Ru", "Ru", "Ru", "Ru", "Ru", "Ru", "Ru", "Ru", "Ru", "Al", "Ga", "Al", "Al", "Al", "Al", "Sb", "Sb", "Sb", "Sb", "Ga", "Sb", "Sb", "Sb", "Sb", "Ga", "Ga", "Ga", "Sb", "Al", "Al", "Sb", "Al", "Al", "Sb", "Sb", "Sb", "Sb", "Ga", "Ga", "Sb", "Sb", "Ga", "Ga", "Sb", "Al", "Sb", "Al", "Sb", "Al", "Sb", "Al", "Ga", "Sb", "Ga", "Sb", "Ga", "Sb", "Ga", "Sb", "Sb", "Al", "Sb", "Al", "Sb", "Al", "Sb", "Al", "Ga", "Sb", "Ga", "Sb", "Ga", "Sb", "Ga", "Sb", "Sb", "Al", "Sb", "Al", "Sb", "Al", "Sb", "Al", "Ga", "Sb", "Ga", "Sb", "Ga", "Sb", "Ga", "Sb", "Sb", "Sb", "Sb", "Al", "Al", "Al", "Sb", "Al", "Ga", "Ga", "Ga", "Sb", "Sb", "Ga", "Sb", "Sb", "Sb", "Sb", "Sb", "Sb", "Al", "Al", "Al", "Al", "Al", "Al", "Ru", "Ru", "Ru", "Ru", "Ru", "Ru", "Ru", "Ru", "Ru", "B", "B", "B", "B", "B", "B", "B", "B", "B", "B", "B", "B", "B", "B", "B", "B", "B", "B", "Ru", "Ru", "Ru", "Ru", "Ru", "Ru", "Ru", "Ru", "Ru", "B", "B", "B", "B", "B", "B", "B", "B", "B", "B", "B", "B", "B", "B", "B", "B", "B", "B", "Ru", "Ru", "Ru", "Ru", "Ru", "Ru", "Ru", "Ru", "Ru", "B", "B", "B", "B", "B", "B", "B", "B", "B", "B", "B", "B", "B", "B", "B", "B", "B", "B", "Ru", "Ru", "Ru", "Ru", "Ru", "Ru", "Ru", "Ru", "Ru", "B", "B", "B", "B", "B", "B", "B", "B", "B"], "cartesian_positions_angstrom": [[7.66, 11.082, -19.048], [2.823, 0.141, -19.04], [1.843, 2.879, -19.04], [0.881, 5.612, -19.036], [8.643, 8.35, -19.036], [3.801, 9.712, -19.032], [4.775, 6.985, -19.024], [6.682, 1.521, -19.014], [5.72, 4.244, -19.011], [0.81, 11.741, -18.155], [1.797, 9.018, -18.147], [2.758, 6.282, -18.14], [3.716, 3.534, -18.136], [5.672, 10.366, -18.134], [6.655, 7.633, -18.112], [4.685, 0.802, -18.112], [7.579, 4.897, -18.098], [8.534, 2.195, -18.1], [0.864, 5.593, -17.217], [7.646, 11.082, -17.216], [2.802, 0.113, -17.205], [1.828, 2.841, -17.201], [4.766, 6.992, -17.187], [8.641, 8.374, -17.184], [3.806, 9.702, -17.184], [6.643, 1.519, -17.142], [5.709, 4.254, -17.133], [2.402, 4.579, -16.786], [0.501, 10.105, -16.777], [1.466, 7.364, -16.773], [8.182, 0.506, -16.761], [3.328, 1.881, -16.747], [4.377, 11.415, -16.743], [5.371, 8.738, -16.722], [6.314, 5.962, -16.69], [7.214, 3.272, -16.669], [1.418, 1.13, -15.971], [4.32, 5.334, -15.957], [8.282, 6.673, -15.901], [0.499, 3.909, -15.88], [3.488, 8.087, -15.885], [2.488, 10.772, -15.88], [5.216, 2.584, -15.867], [7.377, 9.469, -15.875], [6.35, 12.118, -15.874], [3.78, 0.524, -14.898], [1.995, 5.963, -14.886], [5.862, 7.278, -14.859], [0.993, 8.616, -14.794], [7.504, 2.036, -14.764], [2.6, 3.047, -14.673], [8.71, 11.427, -14.373], [4.69, 10.235, -14.236], [7.984, 5.013, -13.814], [5.208, 4.266, -13.707], [4.517, 0.088, -12.179], [1.986, 7.662, -12.178], [2.354, 1.763, -12.111], [6.75, 1.613, -12.065], [6.354, 7.732, -12.05], [0.203, 0.15, -11.831], [4.252, 6.131, -11.788], [8.536, 6.271, -11.577], [4.31, 10.866, -9.938], [2.204, 9.198, -9.931], [6.453, 9.315, -9.898], [0.026, 10.726, -9.838], [6.563, 3.062, -9.814], [2.23, 3.064, -9.774], [4.369, 4.593, -9.653], [0.022, 4.565, -9.63], [6.552, 7.763, -7.683], [2.21, 7.735, -7.67], [4.334, 12.283, -7.654], [8.698, 12.275, -7.641], [6.519, 1.513, -7.641], [2.158, 1.51, -7.621], [0.015, 6.215, -7.568], [4.388, 6.211, -7.567], [8.716, 10.772, -5.448], [6.537, 9.228, -5.448], [8.716, 4.62, -5.448], [6.537, 3.076, -5.448], [4.358, 10.772, -5.448], [2.179, 9.228, -5.448], [4.358, 4.62, -5.448], [2.179, 3.076, -5.448], [8.716, 0.0, -3.269], [6.537, 7.684, -3.269], [8.716, 6.152, -3.269], [6.537, 1.532, -3.269], [4.358, 0.0, -3.269], [2.179, 7.684, -3.269], [4.358, 6.152, -3.269], [2.179, 1.532, -3.269], [8.716, 10.772, -1.09], [6.537, 9.228, -1.09], [8.716, 4.62, -1.09], [6.537, 3.076, -1.09], [4.358, 10.772, -1.09], [2.179, 9.228, -1.09], [4.358, 4.62, -1.09], [2.179, 3.076, -1.09], [8.716, 0.0, 1.09], [6.537, 7.684, 1.09], [8.716, 6.152, 1.09], [6.537, 1.532, 1.09], [4.358, 0.0, 1.09], [2.179, 7.684, 1.09], [4.358, 6.152, 1.09], [2.179, 1.532, 1.09], [8.716, 10.772, 3.269], [6.537, 9.228, 3.269], [8.716, 4.62, 3.269], [6.537, 3.076, 3.269], [4.358, 10.772, 3.269], [2.179, 9.228, 3.269], [4.358, 4.62, 3.269], [2.179, 3.076, 3.269], [8.716, 0.0, 5.448], [6.537, 7.684, 5.448], [8.716, 6.152, 5.448], [6.537, 1.532, 5.448], [4.358, 0.0, 5.448], [2.179, 7.684, 5.448], [4.358, 6.152, 5.448], [2.179, 1.532, 5.448], [0.008, 4.548, 7.511], [4.396, 4.522, 7.517], [4.372, 10.734, 7.628], [2.094, 9.29, 7.635], [2.211, 3.039, 7.651], [6.603, 3.0, 7.665], [8.66, 10.839, 7.689], [6.536, 9.184, 7.695], [4.14, 6.295, 9.396], [8.587, 6.148, 9.581], [4.567, 0.126, 9.652], [1.956, 7.766, 9.827], [2.391, 1.597, 9.909], [0.186, 0.031, 9.92], [6.318, 7.668, 9.968], [6.726, 1.715, 10.049], [0.766, 4.314, 11.5], [3.538, 5.079, 11.65], [0.303, 10.345, 12.037], [4.301, 11.395, 12.156], [5.347, 8.666, 12.574], [3.132, 2.068, 12.625], [1.436, 7.341, 12.654], [6.995, 3.231, 12.662], [8.026, 0.593, 12.745], [6.231, 6.038, 12.838], [5.494, 1.151, 13.68], [2.683, 9.476, 13.686], [0.668, 2.584, 13.679], [6.518, 10.779, 13.685], [4.679, 3.942, 13.708], [3.751, 6.719, 13.713], [1.68, 12.129, 13.723], [8.525, 5.354, 13.771], [7.593, 8.091, 13.798], [2.68, 3.31, 14.489], [1.782, 6.009, 14.508], [0.837, 8.763, 14.558], [3.642, 0.54, 14.565], [7.507, 1.919, 14.57], [8.53, 11.452, 14.584], [5.658, 7.429, 14.591], [4.654, 10.124, 14.602], [6.617, 4.642, 14.627], [3.289, 5.023, 14.958], [2.359, 7.78, 14.991], [4.239, 2.286, 14.996], [0.368, 0.916, 14.999], [1.367, 10.488, 15.018], [5.211, 11.855, 15.022], [6.213, 9.147, 15.028], [8.14, 3.663, 15.03], [7.18, 6.433, 15.046], [1.423, 4.376, 15.919], [2.352, 1.653, 15.93], [0.475, 7.092, 15.946], [8.203, 9.828, 15.952], [4.323, 8.472, 15.955], [5.288, 5.742, 15.956], [7.212, 0.256, 15.954], [6.236, 2.995, 15.961], [3.338, 11.21, 15.965], [3.285, 5.025, 16.834], [4.229, 2.296, 16.84], [0.362, 0.928, 16.848], [2.325, 7.759, 16.852], [8.125, 3.656, 16.857], [5.21, 11.868, 16.859], [1.344, 10.496, 16.863], [6.193, 9.135, 16.868], [7.161, 6.392, 16.869], [3.673, 0.565, 17.334], [8.526, 11.494, 17.34], [4.656, 10.133, 17.348], [2.711, 3.297, 17.329], [7.554, 1.919, 17.342], [1.758, 6.019, 17.333], [6.591, 4.655, 17.349], [0.793, 8.753, 17.342], [5.627, 7.395, 17.35], [5.544, 1.223, 18.246], [1.674, 12.156, 18.248], [6.524, 10.791, 18.252], [4.58, 3.951, 18.246], [0.707, 2.582, 18.246], [3.622, 6.678, 18.25], [8.462, 5.314, 18.252], [2.656, 9.416, 18.252], [7.498, 8.051, 18.256], [3.676, 0.557, 19.15], [8.523, 11.496, 19.156], [4.657, 10.124, 19.159], [2.708, 3.289, 19.147], [7.549, 1.925, 19.156], [1.747, 6.02, 19.149], [6.587, 4.653, 19.159], [0.783, 8.755, 19.153], [5.626, 7.386, 19.159], [5.222, 11.871, 19.638], [1.352, 10.501, 19.632], [6.198, 9.131, 19.641], [4.251, 2.3, 19.637], [0.376, 0.935, 19.641], [3.288, 5.03, 19.637], [8.127, 3.663, 19.647], [2.324, 7.762, 19.636], [7.167, 6.396, 19.647], [3.355, 11.205, 20.54], [8.198, 9.839, 20.538], [4.33, 8.467, 20.546], [2.379, 1.635, 20.539], [7.22, 0.278, 20.545], [1.412, 4.369, 20.54], [6.252, 3.007, 20.547], [0.449, 7.105, 20.542], [5.296, 5.736, 20.548], [5.225, 11.865, 21.453], [1.35, 10.501, 21.442], [6.2, 9.129, 21.456], [4.247, 2.292, 21.449], [0.366, 0.943, 21.454], [3.284, 5.032, 21.446], [8.118, 3.667, 21.464], [2.317, 7.767, 21.446], [7.164, 6.395, 21.466]]}, "structure_relaxed_in_r2scan": {"lattice_angstrom": [[8.716, 0.0, 0.0], [0.0, 12.304, 0.0], [0.861, 0.407, 40.967]], "species": ["B", "B", "B", "B", "B", "B", "B", "B", "B", "Ru", "Ru", "Ru", "Ru", "Ru", "Ru", "Ru", "Ru", "Ru", "B", "B", "B", "B", "B", "B", "B", "B", "B", "B", "B", "B", "B", "B", "B", "B", "B", "B", "Ru", "Ru", "Ru", "Ru", "Ru", "Ru", "Ru", "Ru", "Ru", "Al", "Ga", "Al", "Al", "Al", "Al", "Sb", "Sb", "Sb", "Sb", "Ga", "Sb", "Sb", "Sb", "Sb", "Ga", "Ga", "Ga", "Sb", "Al", "Al", "Sb", "Al", "Al", "Sb", "Sb", "Sb", "Sb", "Ga", "Ga", "Sb", "Sb", "Ga", "Ga", "Sb", "Al", "Sb", "Al", "Sb", "Al", "Sb", "Al", "Ga", "Sb", "Ga", "Sb", "Ga", "Sb", "Ga", "Sb", "Sb", "Al", "Sb", "Al", "Sb", "Al", "Sb", "Al", "Ga", "Sb", "Ga", "Sb", "Ga", "Sb", "Ga", "Sb", "Sb", "Al", "Sb", "Al", "Sb", "Al", "Sb", "Al", "Ga", "Sb", "Ga", "Sb", "Ga", "Sb", "Ga", "Sb", "Sb", "Sb", "Sb", "Al", "Al", "Al", "Sb", "Al", "Ga", "Ga", "Ga", "Sb", "Sb", "Ga", "Sb", "Sb", "Sb", "Sb", "Sb", "Sb", "Al", "Al", "Al", "Al", "Al", "Al", "Ru", "Ru", "Ru", "Ru", "Ru", "Ru", "Ru", "Ru", "Ru", "B", "B", "B", "B", "B", "B", "B", "B", "B", "B", "B", "B", "B", "B", "B", "B", "B", "B", "Ru", "Ru", "Ru", "Ru", "Ru", "Ru", "Ru", "Ru", "Ru", "B", "B", "B", "B", "B", "B", "B", "B", "B", "B", "B", "B", "B", "B", "B", "B", "B", "B", "Ru", "Ru", "Ru", "Ru", "Ru", "Ru", "Ru", "Ru", "Ru", "B", "B", "B", "B", "B", "B", "B", "B", "B", "B", "B", "B", "B", "B", "B", "B", "B", "B", "Ru", "Ru", "Ru", "Ru", "Ru", "Ru", "Ru", "Ru", "Ru", "B", "B", "B", "B", "B", "B", "B", "B", "B"], "cartesian_positions_angstrom": [[7.667, 11.076, -19.041], [2.828, 0.127, -19.026], [1.841, 2.864, -19.029], [0.885, 5.594, -19.043], [8.639, 8.339, -19.04], [3.802, 9.701, -19.024], [4.78, 6.963, -19.023], [6.68, 1.504, -19.007], [5.714, 4.227, -19.008], [0.82, 11.729, -18.153], [1.799, 9.011, -18.174], [2.758, 6.263, -18.158], [3.709, 3.521, -18.125], [5.675, 10.359, -18.143], [6.648, 7.621, -18.124], [4.673, 0.789, -18.105], [7.58, 4.889, -18.116], [8.525, 2.187, -18.109], [0.878, 5.588, -17.222], [7.674, 11.071, -17.199], [2.806, 0.106, -17.181], [1.828, 2.84, -17.18], [4.771, 6.986, -17.188], [8.65, 8.347, -17.195], [3.824, 9.696, -17.158], [6.644, 1.507, -17.135], [5.721, 4.249, -17.13], [2.395, 4.575, -16.792], [0.504, 10.084, -16.788], [1.474, 7.353, -16.796], [8.183, 0.502, -16.764], [3.326, 1.87, -16.744], [4.372, 11.405, -16.728], [5.359, 8.725, -16.702], [6.308, 5.95, -16.706], [7.213, 3.254, -16.69], [1.406, 1.126, -15.944], [4.316, 5.335, -15.943], [8.292, 6.646, -15.916], [0.489, 3.912, -15.88], [3.405, 8.028, -15.958], [2.438, 10.742, -15.882], [5.22, 2.577, -15.879], [7.346, 9.415, -15.924], [6.334, 12.089, -15.884], [3.789, 0.55, -14.894], [2.032, 5.986, -14.92], [5.897, 7.329, -14.896], [0.995, 8.621, -14.828], [7.546, 1.977, -14.791], [2.557, 3.007, -14.657], [8.819, 11.445, -14.382], [4.711, 10.395, -14.156], [7.963, 4.998, -13.833], [5.128, 4.225, -13.708], [4.506, 0.135, -12.173], [2.005, 7.676, -12.184], [2.346, 1.799, -12.101], [6.78, 1.619, -12.078], [6.313, 7.711, -12.074], [0.229, 0.136, -11.832], [4.237, 6.104, -11.742], [8.548, 6.283, -11.611], [4.315, 10.896, -9.935], [2.228, 9.199, -9.92], [6.451, 9.31, -9.908], [0.038, 10.717, -9.837], [6.56, 3.052, -9.813], [2.18, 3.083, -9.758], [4.354, 4.571, -9.628], [-0.012, 4.601, -9.634], [6.546, 7.757, -7.683], [2.213, 7.719, -7.664], [4.336, 12.286, -7.647], [8.702, 12.262, -7.643], [6.524, 1.498, -7.637], [2.152, 1.498, -7.617], [0.01, 6.218, -7.562], [4.39, 6.206, -7.56], [8.716, 10.772, -5.448], [6.537, 9.228, -5.448], [8.716, 4.62, -5.448], [6.537, 3.076, -5.448], [4.358, 10.772, -5.448], [2.179, 9.228, -5.448], [4.358, 4.62, -5.448], [2.179, 3.076, -5.448], [8.716, 0.0, -3.269], [6.537, 7.684, -3.269], [8.716, 6.152, -3.269], [6.537, 1.532, -3.269], [4.358, 0.0, -3.269], [2.179, 7.684, -3.269], [4.358, 6.152, -3.269], [2.179, 1.532, -3.269], [8.716, 10.772, -1.09], [6.537, 9.228, -1.09], [8.716, 4.62, -1.09], [6.537, 3.076, -1.09], [4.358, 10.772, -1.09], [2.179, 9.228, -1.09], [4.358, 4.62, -1.09], [2.179, 3.076, -1.09], [8.716, 0.0, 1.09], [6.537, 7.684, 1.09], [8.716, 6.152, 1.09], [6.537, 1.532, 1.09], [4.358, 0.0, 1.09], [2.179, 7.684, 1.09], [4.358, 6.152, 1.09], [2.179, 1.532, 1.09], [8.716, 10.772, 3.269], [6.537, 9.228, 3.269], [8.716, 4.62, 3.269], [6.537, 3.076, 3.269], [4.358, 10.772, 3.269], [2.179, 9.228, 3.269], [4.358, 4.62, 3.269], [2.179, 3.076, 3.269], [8.716, 0.0, 5.448], [6.537, 7.684, 5.448], [8.716, 6.152, 5.448], [6.537, 1.532, 5.448], [4.358, 0.0, 5.448], [2.179, 7.684, 5.448], [4.358, 6.152, 5.448], [2.179, 1.532, 5.448], [-0.013, 4.562, 7.515], [4.349, 4.587, 7.527], [4.39, 10.738, 7.638], [2.102, 9.291, 7.652], [2.194, 3.047, 7.653], [6.538, 3.06, 7.629], [8.678, 10.882, 7.708], [6.57, 9.2, 7.694], [4.201, 6.366, 9.426], [8.622, 6.148, 9.59], [4.571, 0.132, 9.672], [1.965, 7.794, 9.905], [2.404, 1.623, 9.916], [0.14, 0.126, 9.942], [6.388, 7.722, 10.017], [6.689, 1.794, 9.986], [0.771, 4.309, 11.55], [3.619, 5.083, 11.638], [0.122, 10.473, 11.967], [4.219, 11.434, 12.211], [5.312, 8.67, 12.635], [3.14, 2.042, 12.638], [1.424, 7.342, 12.712], [6.898, 3.132, 12.569], [8.02, 0.634, 12.731], [6.222, 6.03, 12.821], [5.558, 1.177, 13.74], [2.78, 9.454, 13.743], [0.693, 2.607, 13.682], [6.541, 10.776, 13.697], [4.686, 3.942, 13.717], [3.763, 6.689, 13.749], [1.752, 12.099, 13.723], [8.522, 5.347, 13.769], [7.598, 8.058, 13.798], [2.688, 3.29, 14.504], [1.78, 5.992, 14.533], [0.848, 8.74, 14.548], [3.663, 0.526, 14.588], [7.51, 1.914, 14.563], [8.54, 11.442, 14.558], [5.661, 7.404, 14.597], [4.661, 10.107, 14.61], [6.614, 4.62, 14.616], [3.272, 5.001, 14.969], [2.359, 7.748, 14.995], [4.232, 2.27, 14.99], [0.368, 0.897, 14.967], [1.364, 10.46, 14.986], [5.205, 11.831, 15.018], [6.222, 9.123, 15.019], [8.118, 3.644, 15.017], [7.174, 6.408, 15.039], [1.414, 4.354, 15.934], [2.357, 1.631, 15.931], [0.481, 7.071, 15.962], [8.215, 9.814, 15.946], [4.338, 8.457, 15.969], [5.296, 5.709, 15.958], [7.225, 0.226, 15.959], [6.239, 2.971, 15.964], [3.34, 11.18, 15.99], [3.284, 5.011, 16.831], [4.225, 2.281, 16.842], [0.374, 0.906, 16.834], [2.328, 7.743, 16.848], [8.119, 3.637, 16.855], [5.217, 11.852, 16.86], [1.346, 10.48, 16.853], [6.198, 9.115, 16.865], [7.163, 6.374, 16.864], [3.668, 0.549, 17.33], [8.531, 11.476, 17.333], [4.658, 10.113, 17.347], [2.71, 3.278, 17.324], [7.554, 1.893, 17.33], [1.76, 6.002, 17.333], [6.59, 4.632, 17.343], [0.79, 8.738, 17.33], [5.626, 7.373, 17.347], [5.54, 1.209, 18.249], [1.672, 12.143, 18.253], [6.52, 10.78, 18.252], [4.57, 3.944, 18.255], [0.7, 2.563, 18.248], [3.613, 6.668, 18.262], [8.458, 5.294, 18.261], [2.65, 9.409, 18.248], [7.497, 8.039, 18.258], [3.678, 0.54, 19.152], [8.518, 11.48, 19.155], [4.659, 10.107, 19.164], [2.703, 3.27, 19.147], [7.549, 1.902, 19.154], [1.742, 6.001, 19.149], [6.583, 4.632, 19.155], [0.783, 8.743, 19.15], [5.627, 7.37, 19.155], [5.223, 11.853, 19.636], [1.35, 10.487, 19.625], [6.194, 9.115, 19.638], [4.249, 2.282, 19.64], [0.374, 0.917, 19.642], [3.285, 5.011, 19.638], [8.124, 3.643, 19.644], [2.321, 7.749, 19.628], [7.168, 6.376, 19.643], [3.358, 11.182, 20.536], [8.2, 9.822, 20.536], [4.335, 8.444, 20.546], [2.381, 1.611, 20.534], [7.224, 0.254, 20.543], [1.411, 4.343, 20.526], [6.251, 2.982, 20.538], [0.45, 7.087, 20.531], [5.299, 5.707, 20.534], [5.222, 11.849, 21.46], [1.349, 10.485, 21.439], [6.201, 9.109, 21.462], [4.243, 2.27, 21.459], [0.366, 0.929, 21.464], [3.278, 5.007, 21.444], [8.108, 3.647, 21.463], [2.315, 7.748, 21.44], [7.159, 6.374, 21.462]]}}, {"contact_face": "(010)", "contact_strains_percent": [1.6, 1.3], "area_angstrom2": 107.2, "formula": "Al32B90Ga24Ru54Sb52", "electron_barrier_eV": 0.52, "hole_barrier_eV": 0.32, "interface_energy_J_per_m2": 1.03, "k_mesh": [4, 2, 1], "largest_force_eV_per_angstrom": 0.088, "relaxation_settled": true, "thickest_mixed_layer_angstrom": 0.0, "contact_atoms": 144, "contact_atoms_over_3.6_angstrom_from_the_semiconductors": 82, "structure_from_the_learned_potential": {"lattice_angstrom": [[8.716, 0.0, 0.0], [0.0, 12.304, 0.0], [-4.334, 5.053, 41.122]], "species": ["B", "B", "B", "B", "B", "B", "B", "B", "B", "Ru", "Ru", "Ru", "Ru", "Ru", "Ru", "Ru", "Ru", "Ru", "B", "B", "B", "B", "B", "B", "B", "B", "B", "B", "B", "B", "B", "B", "B", "B", "B", "B", "Ru", "Ru", "Ru", "Ru", "Ru", "Ru", "Ru", "Ru", "Ru", "Al", "Al", "Al", "Al", "Sb", "Al", "Al", "Sb", "Sb", "Sb", "Ga", "Sb", "Sb", "Sb", "Ga", "Sb", "Ga", "Ga", "Sb", "Al", "Al", "Sb", "Al", "Sb", "Al", "Sb", "Sb", "Sb", "Ga", "Ga", "Sb", "Sb", "Ga", "Ga", "Sb", "Al", "Sb", "Al", "Sb", "Al", "Sb", "Al", "Ga", "Sb", "Ga", "Sb", "Ga", "Sb", "Ga", "Sb", "Sb", "Al", "Sb", "Al", "Sb", "Al", "Sb", "Al", "Ga", "Sb", "Ga", "Sb", "Ga", "Sb", "Ga", "Sb", "Sb", "Al", "Sb", "Al", "Sb", "Al", "Sb", "Al", "Ga", "Sb", "Ga", "Sb", "Ga", "Sb", "Ga", "Sb", "Sb", "Sb", "Al", "Sb", "Sb", "Al", "Al", "Al", "Ga", "Ga", "Sb", "Ga", "Ga", "Sb", "Sb", "Sb", "Sb", "Sb", "Al", "Sb", "Sb", "Al", "Al", "Al", "Al", "Al", "Ru", "Ru", "Ru", "Ru", "Ru", "Ru", "Ru", "Ru", "Ru", "B", "B", "B", "B", "B", "B", "B", "B", "B", "B", "B", "B", "B", "B", "B", "B", "B", "B", "Ru", "Ru", "Ru", "Ru", "Ru", "Ru", "Ru", "Ru", "Ru", "B", "B", "B", "B", "B", "B", "B", "B", "B", "B", "B", "B", "B", "B", "B", "B", "B", "B", "Ru", "Ru", "Ru", "Ru", "Ru", "Ru", "Ru", "Ru", "Ru", "B", "B", "B", "B", "B", "B", "B", "B", "B", "B", "B", "B", "B", "B", "B", "B", "B", "B", "Ru", "Ru", "Ru", "Ru", "Ru", "Ru", "Ru", "Ru", "Ru", "B", "B", "B", "B", "B", "B", "B", "B", "B"], "cartesian_positions_angstrom": [[6.461, 0.061, -19.068], [0.649, 4.141, -19.078], [3.559, 4.145, -19.072], [3.544, 0.049, -19.047], [6.462, 8.254, -19.046], [6.464, 4.152, -19.056], [0.656, 8.256, -19.039], [3.556, 8.251, -19.038], [0.65, 0.045, -19.021], [0.65, 6.124, -18.2], [3.563, 6.118, -18.194], [6.458, 2.04, -18.173], [6.453, 10.238, -18.154], [3.534, 2.032, -18.15], [6.464, 6.12, -18.15], [0.663, 10.228, -18.124], [3.55, 10.223, -18.124], [0.647, 2.028, -18.124], [6.466, 0.054, -17.247], [0.646, 4.133, -17.248], [3.547, 0.032, -17.219], [3.553, 4.131, -17.218], [6.479, 8.24, -17.2], [0.654, 8.254, -17.171], [3.566, 8.25, -17.166], [6.465, 4.156, -17.171], [0.646, 0.054, -17.134], [2.105, 5.249, -16.825], [5.01, 1.147, -16.798], [7.926, 5.258, -16.766], [7.922, 9.353, -16.72], [5.002, 9.366, -16.718], [7.932, 1.169, -16.719], [5.031, 5.246, -16.722], [2.055, 1.191, -16.7], [2.115, 9.361, -16.673], [4.99, 7.288, -16.012], [7.877, 11.383, -15.988], [2.111, 7.252, -15.988], [5.018, 11.443, -15.952], [7.981, 7.297, -15.957], [7.881, 3.233, -15.941], [5.005, 3.168, -15.93], [2.101, 3.338, -15.899], [2.14, 11.41, -15.903], [3.472, 1.186, -14.97], [6.53, 1.047, -14.922], [6.454, 9.181, -14.869], [3.75, 5.177, -14.828], [0.489, 5.15, -14.494], [0.742, 8.34, -14.185], [3.575, 8.014, -14.112], [0.468, 10.947, -13.822], [3.787, 10.679, -13.763], [6.36, 3.801, -13.756], [4.427, 5.929, -12.337], [6.462, 7.858, -12.237], [2.268, 1.8, -12.198], [6.513, 1.332, -12.009], [8.602, 6.194, -11.971], [2.147, 7.605, -11.793], [0.226, 0.176, -11.731], [4.158, 12.319, -11.699], [4.414, 4.679, -9.903], [2.24, 3.158, -9.905], [6.538, 9.2, -9.892], [8.679, 4.571, -9.863], [6.502, 3.026, -9.862], [8.707, 10.79, -9.712], [2.155, 9.247, -9.719], [4.356, 10.724, -9.637], [2.176, 1.603, -7.688], [6.556, 7.706, -7.663], [8.697, 6.117, -7.653], [4.386, 6.155, -7.651], [6.53, 1.553, -7.636], [2.17, 7.648, -7.603], [8.723, 0.043, -7.577], [4.338, 0.051, -7.561], [8.716, 10.772, -5.448], [6.537, 9.228, -5.448], [8.716, 4.62, -5.448], [6.537, 3.076, -5.448], [4.358, 10.772, -5.448], [2.179, 9.228, -5.448], [4.358, 4.62, -5.448], [2.179, 3.076, -5.448], [8.716, 0.0, -3.269], [6.537, 7.684, -3.269], [8.716, 6.152, -3.269], [6.537, 1.532, -3.269], [4.358, 0.0, -3.269], [2.179, 7.684, -3.269], [4.358, 6.152, -3.269], [2.179, 1.532, -3.269], [8.716, 10.772, -1.09], [6.537, 9.228, -1.09], [8.716, 4.62, -1.09], [6.537, 3.076, -1.09], [4.358, 10.772, -1.09], [2.179, 9.228, -1.09], [4.358, 4.62, -1.09], [2.179, 3.076, -1.09], [8.716, 0.0, 1.09], [6.537, 7.684, 1.09], [8.716, 6.152, 1.09], [6.537, 1.532, 1.09], [4.358, 0.0, 1.09], [2.179, 7.684, 1.09], [4.358, 6.152, 1.09], [2.179, 1.532, 1.09], [8.716, 10.772, 3.269], [6.537, 9.228, 3.269], [8.716, 4.62, 3.269], [6.537, 3.076, 3.269], [4.358, 10.772, 3.269], [2.179, 9.228, 3.269], [4.358, 4.62, 3.269], [2.179, 3.076, 3.269], [8.716, 0.0, 5.448], [6.537, 7.684, 5.448], [8.716, 6.152, 5.448], [6.537, 1.532, 5.448], [4.358, 0.0, 5.448], [2.179, 7.684, 5.448], [4.358, 6.152, 5.448], [2.179, 1.532, 5.448], [4.376, 10.684, 7.488], [8.696, 10.711, 7.509], [2.168, 9.264, 7.54], [4.383, 4.619, 7.684], [8.681, 4.613, 7.686], [6.541, 9.151, 7.685], [2.177, 3.088, 7.693], [6.53, 3.023, 7.714], [4.284, 12.299, 9.531], [0.09, 12.318, 9.569], [2.159, 7.753, 9.679], [8.673, 6.284, 9.77], [4.362, 6.287, 9.771], [6.536, 1.348, 9.861], [2.201, 1.59, 9.942], [6.518, 7.885, 10.066], [4.04, 10.615, 11.6], [0.252, 10.603, 11.608], [2.155, 8.767, 12.185], [3.794, 5.238, 12.265], [0.48, 5.232, 12.269], [6.485, 1.249, 12.645], [3.554, 1.13, 12.795], [6.488, 9.156, 12.789], [0.68, 1.097, 12.874], [6.489, 5.09, 13.054], [2.132, 11.238, 13.663], [2.132, 6.914, 13.828], [5.002, 3.03, 13.856], [7.962, 3.032, 13.865], [7.912, 11.291, 13.86], [5.059, 11.3, 13.87], [2.121, 3.026, 13.912], [7.934, 7.059, 13.938], [5.044, 7.062, 13.94], [2.13, 9.106, 14.506], [7.945, 9.181, 14.623], [5.026, 9.182, 14.624], [5.052, 1.023, 14.685], [7.906, 1.022, 14.693], [2.137, 1.0, 14.695], [4.995, 5.088, 14.811], [7.979, 5.088, 14.812], [2.128, 5.049, 14.826], [0.69, 10.281, 15.014], [3.568, 10.283, 15.017], [6.482, 2.138, 15.138], [6.484, 10.312, 15.131], [3.571, 2.124, 15.157], [0.683, 2.125, 15.162], [3.572, 6.176, 15.194], [0.686, 6.176, 15.196], [6.488, 6.22, 15.204], [0.69, 8.319, 16.018], [3.57, 8.318, 16.019], [0.683, 0.111, 16.048], [3.577, 0.11, 16.052], [6.486, 0.118, 16.081], [6.488, 8.323, 16.079], [6.488, 4.209, 16.118], [3.588, 4.192, 16.148], [0.669, 4.193, 16.151], [0.69, 10.29, 16.918], [3.568, 10.29, 16.919], [6.487, 10.291, 16.975], [6.486, 2.086, 17.0], [3.579, 2.076, 17.001], [0.678, 2.074, 17.001], [3.579, 6.198, 17.019], [0.677, 6.199, 17.019], [6.485, 6.194, 17.024], [7.956, 9.192, 17.442], [7.936, 5.088, 17.505], [7.945, 0.977, 17.471], [5.018, 9.191, 17.443], [5.034, 5.089, 17.505], [5.026, 0.978, 17.473], [2.128, 9.186, 17.426], [2.128, 5.084, 17.507], [2.128, 0.977, 17.474], [7.944, 11.163, 18.357], [7.936, 7.071, 18.392], [7.938, 2.954, 18.397], [5.026, 11.163, 18.358], [5.031, 7.071, 18.392], [5.031, 2.955, 18.397], [2.127, 11.162, 18.345], [2.126, 7.07, 18.385], [2.126, 2.955, 18.397], [7.947, 9.187, 19.266], [7.934, 5.083, 19.306], [7.941, 0.973, 19.29], [5.028, 9.188, 19.265], [5.032, 5.083, 19.306], [5.033, 0.973, 19.291], [2.128, 9.187, 19.256], [2.128, 5.085, 19.307], [2.129, 0.973, 19.289], [0.68, 10.307, 19.749], [0.67, 6.206, 19.775], [0.675, 2.097, 19.781], [6.486, 10.305, 19.744], [6.482, 6.205, 19.783], [6.485, 2.096, 19.781], [3.575, 10.308, 19.748], [3.581, 6.207, 19.78], [3.58, 2.098, 19.783], [0.682, 8.326, 20.662], [0.671, 4.222, 20.685], [0.678, 0.117, 20.676], [6.488, 8.323, 20.66], [6.479, 4.22, 20.692], [6.489, 0.117, 20.675], [3.579, 8.326, 20.661], [3.584, 4.224, 20.688], [3.581, 0.119, 20.68], [0.685, 10.3, 21.57], [0.663, 6.206, 21.584], [0.67, 2.096, 21.593], [6.489, 10.299, 21.557], [6.473, 6.203, 21.597], [6.49, 2.097, 21.6], [3.575, 10.302, 21.565], [3.59, 6.208, 21.594], [3.586, 2.101, 21.595]]}, "structure_relaxed_in_r2scan": {"lattice_angstrom": [[8.716, 0.0, 0.0], [0.0, 12.304, 0.0], [-4.339, 4.992, 41.133]], "species": ["B", "B", "B", "B", "B", "B", "B", "B", "B", "Ru", "Ru", "Ru", "Ru", "Ru", "Ru", "Ru", "Ru", "Ru", "B", "B", "B", "B", "B", "B", "B", "B", "B", "B", "B", "B", "B", "B", "B", "B", "B", "B", "Ru", "Ru", "Ru", "Ru", "Ru", "Ru", "Ru", "Ru", "Ru", "Al", "Al", "Al", "Al", "Sb", "Al", "Al", "Sb", "Sb", "Sb", "Ga", "Sb", "Sb", "Sb", "Ga", "Sb", "Ga", "Ga", "Sb", "Al", "Al", "Sb", "Al", "Sb", "Al", "Sb", "Sb", "Sb", "Ga", "Ga", "Sb", "Sb", "Ga", "Ga", "Sb", "Al", "Sb", "Al", "Sb", "Al", "Sb", "Al", "Ga", "Sb", "Ga", "Sb", "Ga", "Sb", "Ga", "Sb", "Sb", "Al", "Sb", "Al", "Sb", "Al", "Sb", "Al", "Ga", "Sb", "Ga", "Sb", "Ga", "Sb", "Ga", "Sb", "Sb", "Al", "Sb", "Al", "Sb", "Al", "Sb", "Al", "Ga", "Sb", "Ga", "Sb", "Ga", "Sb", "Ga", "Sb", "Sb", "Sb", "Al", "Sb", "Sb", "Al", "Al", "Al", "Ga", "Ga", "Sb", "Ga", "Ga", "Sb", "Sb", "Sb", "Sb", "Sb", "Al", "Sb", "Sb", "Al", "Al", "Al", "Al", "Al", "Ru", "Ru", "Ru", "Ru", "Ru", "Ru", "Ru", "Ru", "Ru", "B", "B", "B", "B", "B", "B", "B", "B", "B", "B", "B", "B", "B", "B", "B", "B", "B", "B", "Ru", "Ru", "Ru", "Ru", "Ru", "Ru", "Ru", "Ru", "Ru", "B", "B", "B", "B", "B", "B", "B", "B", "B", "B", "B", "B", "B", "B", "B", "B", "B", "B", "Ru", "Ru", "Ru", "Ru", "Ru", "Ru", "Ru", "Ru", "Ru", "B", "B", "B", "B", "B", "B", "B", "B", "B", "B", "B", "B", "B", "B", "B", "B", "B", "B", "Ru", "Ru", "Ru", "Ru", "Ru", "Ru", "Ru", "Ru", "Ru", "B", "B", "B", "B", "B", "B", "B", "B", "B"], "cartesian_positions_angstrom": [[6.47, 0.101, -19.079], [0.654, 4.179, -19.101], [3.563, 4.183, -19.095], [3.547, 0.089, -19.062], [6.463, 8.296, -19.046], [6.472, 4.197, -19.086], [0.66, 8.292, -19.039], [3.563, 8.29, -19.039], [0.661, 0.086, -19.045], [0.66, 6.165, -18.232], [3.565, 6.156, -18.227], [6.469, 2.093, -18.202], [6.463, 10.288, -18.165], [3.531, 2.073, -18.182], [6.468, 6.157, -18.161], [0.666, 10.262, -18.134], [3.545, 10.266, -18.136], [0.667, 2.073, -18.154], [6.465, 0.109, -17.259], [0.649, 4.189, -17.269], [3.547, 0.087, -17.232], [3.566, 4.181, -17.253], [6.477, 8.297, -17.198], [0.662, 8.297, -17.178], [3.563, 8.308, -17.17], [6.461, 4.188, -17.217], [0.662, 0.092, -17.182], [2.113, 5.286, -16.848], [5.01, 1.198, -16.824], [7.93, 5.28, -16.807], [7.92, 9.393, -16.723], [5.013, 9.41, -16.725], [7.944, 1.209, -16.759], [5.03, 5.272, -16.75], [2.066, 1.232, -16.708], [2.116, 9.393, -16.687], [4.982, 7.307, -16.051], [7.893, 11.441, -16.023], [2.113, 7.276, -15.998], [5.019, 11.511, -15.965], [7.985, 7.308, -16.005], [7.874, 3.245, -15.998], [5.012, 3.194, -15.981], [2.121, 3.349, -15.962], [2.127, 11.449, -15.916], [3.457, 1.268, -14.933], [6.532, 1.074, -14.938], [6.465, 9.125, -14.861], [3.769, 5.204, -14.83], [0.504, 5.179, -14.522], [0.727, 8.248, -14.163], [3.609, 7.969, -14.102], [0.439, 10.85, -13.85], [3.82, 10.638, -13.811], [6.367, 3.684, -13.765], [4.367, 5.858, -12.311], [6.425, 7.81, -12.224], [2.292, 1.758, -12.177], [6.523, 1.264, -11.976], [8.553, 6.121, -11.958], [2.122, 7.559, -11.797], [0.251, 0.128, -11.765], [4.166, 12.257, -11.722], [4.416, 4.659, -9.88], [2.244, 3.126, -9.879], [6.536, 9.174, -9.887], [8.675, 4.537, -9.83], [6.499, 2.988, -9.856], [8.703, 10.772, -9.725], [2.143, 9.222, -9.714], [4.35, 10.696, -9.642], [2.174, 1.571, -7.671], [6.554, 7.69, -7.65], [8.692, 6.112, -7.647], [4.39, 6.144, -7.647], [6.526, 1.526, -7.623], [2.169, 7.623, -7.599], [8.717, 0.022, -7.587], [4.339, 0.026, -7.57], [8.716, 10.772, -5.448], [6.537, 9.228, -5.448], [8.716, 4.62, -5.448], [6.537, 3.076, -5.448], [4.358, 10.772, -5.448], [2.179, 9.228, -5.448], [4.358, 4.62, -5.448], [2.179, 3.076, -5.448], [8.716, 0.0, -3.269], [6.537, 7.684, -3.269], [8.716, 6.152, -3.269], [6.537, 1.532, -3.269], [4.358, 0.0, -3.269], [2.179, 7.684, -3.269], [4.358, 6.152, -3.269], [2.179, 1.532, -3.269], [8.716, 10.772, -1.09], [6.537, 9.228, -1.09], [8.716, 4.62, -1.09], [6.537, 3.076, -1.09], [4.358, 10.772, -1.09], [2.179, 9.228, -1.09], [4.358, 4.62, -1.09], [2.179, 3.076, -1.09], [8.716, 0.0, 1.09], [6.537, 7.684, 1.09], [8.716, 6.152, 1.09], [6.537, 1.532, 1.09], [4.358, 0.0, 1.09], [2.179, 7.684, 1.09], [4.358, 6.152, 1.09], [2.179, 1.532, 1.09], [8.716, 10.772, 3.269], [6.537, 9.228, 3.269], [8.716, 4.62, 3.269], [6.537, 3.076, 3.269], [4.358, 10.772, 3.269], [2.179, 9.228, 3.269], [4.358, 4.62, 3.269], [2.179, 3.076, 3.269], [8.716, 0.0, 5.448], [6.537, 7.684, 5.448], [8.716, 6.152, 5.448], [6.537, 1.532, 5.448], [4.358, 0.0, 5.448], [2.179, 7.684, 5.448], [4.358, 6.152, 5.448], [2.179, 1.532, 5.448], [4.365, 10.724, 7.526], [8.699, 10.739, 7.537], [2.169, 9.264, 7.552], [4.393, 4.628, 7.663], [8.669, 4.624, 7.663], [6.535, 9.173, 7.685], [2.176, 3.124, 7.675], [6.529, 3.019, 7.729], [4.263, 12.348, 9.573], [0.082, 12.365, 9.591], [2.158, 7.708, 9.671], [8.664, 6.255, 9.775], [4.372, 6.26, 9.776], [6.524, 1.404, 9.942], [2.185, 1.668, 9.95], [6.518, 7.888, 10.061], [3.997, 10.661, 11.624], [0.287, 10.655, 11.624], [2.148, 8.754, 12.139], [3.832, 5.209, 12.274], [0.444, 5.205, 12.28], [6.484, 1.183, 12.715], [3.553, 1.137, 12.764], [6.49, 9.052, 12.777], [0.687, 1.111, 12.802], [6.491, 5.106, 13.065], [2.135, 11.299, 13.679], [2.131, 6.93, 13.835], [4.996, 3.038, 13.838], [7.978, 3.041, 13.843], [7.894, 11.323, 13.877], [5.088, 11.325, 13.882], [2.124, 3.025, 13.906], [7.922, 7.061, 13.954], [5.056, 7.064, 13.954], [2.131, 9.102, 14.472], [7.953, 9.181, 14.589], [5.025, 9.181, 14.59], [5.058, 1.02, 14.694], [7.913, 1.021, 14.698], [2.133, 0.995, 14.697], [4.994, 5.067, 14.814], [7.98, 5.068, 14.817], [2.129, 5.029, 14.817], [0.692, 10.273, 15.004], [3.571, 10.273, 15.003], [6.486, 2.127, 15.13], [6.49, 10.286, 15.121], [3.576, 2.111, 15.144], [0.681, 2.111, 15.148], [3.578, 6.158, 15.177], [0.683, 6.158, 15.178], [6.488, 6.203, 15.207], [0.71, 8.316, 16.007], [3.552, 8.316, 16.007], [0.688, 0.119, 16.057], [3.57, 0.118, 16.058], [6.49, 0.116, 16.104], [6.489, 8.316, 16.094], [6.487, 4.204, 16.126], [3.587, 4.181, 16.155], [0.671, 4.181, 16.158], [0.692, 10.287, 16.9], [3.568, 10.287, 16.9], [6.488, 10.289, 16.963], [6.486, 2.091, 16.991], [3.578, 2.074, 16.993], [0.68, 2.074, 16.994], [3.574, 6.199, 17.005], [0.683, 6.199, 17.006], [6.486, 6.193, 17.016], [7.967, 9.178, 17.421], [7.938, 5.071, 17.496], [7.95, 0.972, 17.47], [5.009, 9.178, 17.419], [5.034, 5.073, 17.494], [5.025, 0.973, 17.472], [2.13, 9.181, 17.412], [2.13, 5.066, 17.499], [2.129, 0.967, 17.468], [7.946, 11.152, 18.347], [7.946, 7.058, 18.381], [7.94, 2.942, 18.399], [5.027, 11.152, 18.345], [5.027, 7.059, 18.382], [5.031, 2.943, 18.402], [2.129, 11.148, 18.345], [2.127, 7.056, 18.384], [2.129, 2.943, 18.399], [7.948, 9.177, 19.251], [7.939, 5.074, 19.3], [7.944, 0.964, 19.29], [5.026, 9.179, 19.248], [5.032, 5.074, 19.298], [5.031, 0.964, 19.292], [2.13, 9.175, 19.247], [2.13, 5.072, 19.307], [2.128, 0.966, 19.289], [0.681, 10.298, 19.737], [0.675, 6.194, 19.77], [0.674, 2.09, 19.785], [6.487, 10.295, 19.726], [6.484, 6.202, 19.762], [6.487, 2.083, 19.782], [3.578, 10.301, 19.735], [3.583, 6.196, 19.773], [3.582, 2.091, 19.788], [0.681, 8.318, 20.644], [0.676, 4.217, 20.684], [0.68, 0.111, 20.672], [6.486, 8.318, 20.645], [6.483, 4.217, 20.67], [6.49, 0.108, 20.676], [3.582, 8.319, 20.638], [3.587, 4.219, 20.682], [3.575, 0.114, 20.677], [0.684, 10.288, 21.558], [0.664, 6.2, 21.583], [0.667, 2.09, 21.6], [6.49, 10.292, 21.54], [6.476, 6.192, 21.58], [6.487, 2.087, 21.603], [3.575, 10.29, 21.553], [3.591, 6.199, 21.589], [3.585, 2.092, 21.605]]}}], "notes_on_the_results": {"notes": ["the search could add or remove atoms at the chemical potentials given, as if from a reservoir, and the interface energy includes what that gained; had the two crystals been their only source, with pure elements left over or the alloy's proportions shifted, the same cells would give 1.41 J/m², or less if those elements reacted in turn"]}, "run_times": ["structure search with the learned potential PET-MAD, 3 runs (133 to 252 atoms): 878 to 1,997 s each on 16 vCPUs (AMD EPYC).", "r²SCAN relaxation in our DFT code (133 atoms): 105 s on 16 vCPUs (AMD EPYC).", "r²SCAN single point in our DFT code (133 atoms): 375 s on 16 vCPUs (AMD EPYC).", "r²SCAN relaxation in our DFT code, 2 runs (252 atoms): 263 to 375 s each on 60 vCPUs (Intel Xeon).", "r²SCAN single point in our DFT code, 2 runs (252 atoms): 169 to 195 s each on 60 vCPUs (AMD EPYC)."]}